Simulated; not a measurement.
{"formula": "Ca2Al2O5", "space_group": "Ima2", "property": "point defect", "of": {"defect": "N on O's site", "site": ["O", "8c", 0.1412, 0.0562, 0.4792]}, "method": {"name": "r²SCAN supercell at one k-point, searched from several starting structures in PBEsol, relaxed in VASP, given its energies by single points in our DFT code, corrected for its size, and set against HSE06's band edges", "program": "VASP 6.6.1 for the supercells' structures, with our DFT code for their energies, our DFT code for the band edges and the permittivity, and pydefect 0.10.1 for the correction", "known_error": "Twenty-four acceptors' levels were 0.26 eV from measured ones on average, and mostly too deep; formation energies were 0.5 eV off for Schottky and Frenkel pairs, nearly all in halides, and a like calculation of neutral oxygen vacancies was 0.8 eV off. All those tests but the oxygen vacancies' had VASP's energies for the supercells, and not our DFT code's. The cells weren't relaxed again in our DFT code, which would usually change the energies only slightly. A capture's relaxation and emission peak are more sensitive to that."}, "notes": ["Only the nearest neighbours are listed, so longer bonds may be left out. An element's sites are numbered in the order in which the structure lists them. HSE06 often makes so wide a gap too narrow, by a few tenths of an eV or, in the widest, by over 2 eV, so levels may lie further from one edge or both than is given, and one just inside the true gap may be missed. The edges' error also passes into the formation energies of charged states, and of those with a shallow or localised carrier.", "The remaining notes are on the crystal's structure and ground state.", "The measured crystal that matches it was made under high pressure, and may be only metastable at normal pressure.", "The gap in r²SCAN is typically 20 to 30% too narrow, by our tests."], "caution": "Some of these results are doubtful; see the notes after them.", "values": {"host_band_gap_eV": 5.3, "stable_charges": [2, 0, -1], "further_charges_may_be_stable": true, "transition_levels": [{"charges": "+2/0", "above_valence_band_eV": 0.84, "below_conduction_band_eV": 4.46}, {"charges": "0/-1", "above_valence_band_eV": 2.01, "below_conduction_band_eV": 3.29}], "formation_energy_with_fermi_level_at_valence_band_top_eV": {"+3": 0.77, "+2": 0.67, "+1": 1.61, "0": 2.36, "-1": 4.37}, "formation_energy_with_fermi_level_in_mid_gap_eV": 1.72, "growth_for_these_energies": {"favours_the_defect": "most", "chemical_potentials_from_elements_at_0_K_eV": {"N": -1.03, "O": -4.14}, "in_equilibrium_with": ["N₂ gas at 1000 K and 1 bar", "solid CaO from the Materials Project", "solid AlN from the Materials Project"]}, "unpaired_electrons": {"+2": 1, "0": 1, "-1": 0}, "capture_of_a_carrier": {"charge_before": 0, "captures": "electron", "zero_phonon_line_eV": 3.29, "relaxation_energy_eV": 1.25, "mean_phonon_energy_meV": 69, "huang_rhys_factor": null, "classical_barrier_to_nonradiative_capture_eV": null, "emission_peak_if_radiative_eV": 2.03, "emission_width_at_300_K_eV": 0.74}}, "structure": {"cell": {"a": 14.374, "b": 5.404, "c": 5.228}, "sites": [["Ca", "8c", 0.1074, 0.0245, 0], ["Al", "4a", 0, 0, 0.4936], ["Al", "4b", 0.25, 0.5744, 0.0427], ["O", "4b", 0.25, 0.6365, 0.3791], ["O", "8c", 0.0104, 0.7477, 0.2447], ["O", "8c", 0.1412, 0.0562, 0.4792]], "relaxed_in": "r²SCAN", "starting_structure": "a measured one from the Crystallography Open Database"}, "ground_state": {"method": "r²SCAN", "program": "our DFT code", "energy_above_hull_meV_per_atom": 0, "magnetic_order": "none"}, "notes_on_the_results": {"notes": ["Charges from +3 to −1 were calculated, in a supercell of 90 atoms whose images lie 11.0 Å apart. There, at one mean-value k-point, away from Γ, VASP relaxed 106 defect structures with PBEsol, and then, with r²SCAN, the best at each charge that the defect held. A relaxation stops, often at its first step in the second functional, once it is predicted to gain under 4 meV more in the first or 8 meV in the second, and that gain is counted. One that runs out of steps may have up to 50 meV left. The size correction (after Kumagai and Oba) uses a static permittivity of 9.8 to 14.3 by axis. Each of three sites of O had its own search through the charges. The numbers here are for the site O3, on which the defect costs least in r²SCAN, to within 0.05 eV, at a charge of 0.", "Aligned by the mean electrostatic potential, HSE06's valence-band top lies 0.80 eV below r²SCAN's, and its conduction-band bottom 0.18 eV above r²SCAN's, whose gap is 4.33 eV with the supercell's settings. Unless it is said below, a deep level stays put while those edges move, so its depth changes by that edge's shift.", "The formation energies and levels are from single points in our DFT code with r²SCAN, at the same k-point, on the structures that VASP relaxed: the perfect cell's and the defect's at charges of +3, +2, +1, 0 and −1. The elements' energies are our DFT code's too, as the chemical potentials are. The structures, the spins, the orbitals that decide which states count and the relaxation that follows a capture are VASP's. So are r²SCAN's own gap and band edges above, and the energy by which the perfect crystal traps a carrier, which therefore compares only roughly with the energies here. Any other structure's energy is VASP's, plus the two codes' difference at the nearest of those charges.", "With r²SCAN, VASP also ran the states that are stable or nearly so in a larger supercell, of 216 atoms whose images lie 14.4 Å apart, but at a charge of +3, a filled level lies too near an empty one there to be sure that it holds its electrons. So they all keep the first cell's energies, of which that state's is less sure than usual.", "The level (+2/0) takes more than one electron at once, but there the charge +1 lies 0.10 eV higher, so near that a negative U isn't shown.", "At a charge of −1, it has 2 Al at 1.77 to 1.94 Å and 3 Ca at 2.31 to 2.63 Å, where O had 2 Al at 1.75 to 2.05 Å and 3 Ca at 2.32 to 2.77 Å. At a charge of 0, with one unpaired electron and 77% of the atoms' spin on one N, it has 2 Al at 1.84 to 2.04 Å and 2 Ca at 2.41 to 2.57 Å, where O had 2 Al at 1.75 to 2.05 Å and 2 Ca at 2.32 to 2.56 Å. At a charge of +2, with one unpaired electron and 88% of the atoms' spin on one N and one O, it has 1 O at 1.39 Å, 1 Al at 1.90 Å and 2 Ca at 2.49 to 2.75 Å, where O had 2 Al at 1.75 to 2.05 Å and 2 Ca at 2.32 to 2.56 Å (of which 1 Al is now 2.26 Å away), and one O atom has moved 1.4 Å towards the defect's site.", "At a charge of +3 it or the atoms near it can rearrange, but the best such structure that was found misses being stable by 0.10 eV where it comes nearest: it has 1 O at 1.29 Å, 1 Al at 1.89 Å and 1 Ca at 2.43 Å, where O had 2 Al at 1.75 to 2.05 Å and 2 Ca at 2.32 to 2.56 Å (of which 1 Ca is now 2.77 Å away and 1 Al is now 2.69 Å away), and lies 0.3 Å off the site, and one O atom has moved 1.8 Å towards the defect's site.", "At a charge of 0 the defect can capture an electron from the conduction-band bottom, which frees 3.29 eV. The atoms then move, by 1.8 amu^½ Å in mass-weighted distance, and give 1.25 eV to phonons, so the emission peaks at 2.03 eV. Of that relaxation, 0.46 eV is the correction for the cell's size, mostly for the ions' polarisation beyond it. The motion and its forces are only those within the cell. By the forces that set off that motion, the phonons' mean energy is 69 meV. That makes the band 0.69 eV wide at half its height in the cold, and 0.74 eV at 300 K. The classical barrier to capture and the Huang–Rhys factor are too sensitive to the small forces that were left on the initial structure to be given. Any error in HSE06's gap passes into these energies. Stiff modes rule the phonons' mean energy, so a Huang–Rhys factor made from it would be a lower bound. The electron is taken from its band's edge, though by this method it first traps itself in this crystal, by perhaps 0.49 eV, which would lower the zero-phonon line by as much. In our tests in GaN, this method's emission peaks were 0.15 to 0.9 eV too low.", "At a charge of +1 at least one starting structure didn't settle, or rearranged the whole cell, and is left out.", "The levels on the other sites are only for information, and are from r²SCAN's energies, counted from HSE06's valence-band top. On O1 it costs 0.19 eV less in mid-gap, and has (+2/0) at 0.11 eV; (0/−1) at 1.62 eV. On O2 it costs 0.54 eV more in mid-gap, and has (+3/+2) at 0.55 eV; (+2/0) at 0.99 eV; (0/−1) at 2.42 eV.", "N₂ and O₂ are taken as no richer than at 1000 K and 1 bar, and all else is at 0 K. With the Fermi level less than 0.93 eV below the conduction-band bottom its energy is below zero, so it would form until it had pushed the Fermi level back."]}, "run_times": {"this_property": ["Our DFT code, r²SCAN single point, 7 runs: from 12 s (18 atoms, 72 k-points) to 53 s (90 atoms, 1 k-point, spin-polarised, charged cell) on 4 vCPUs, summing to 3.9 min.", "Our DFT code, HSE06 single point with band energies (18 atoms, 32 k-points, bands at 2 k-points): 44 s on 16 vCPUs (AMD EPYC).", "Our DFT code, r²SCAN single point with band energies (18 atoms, 128 k-points, bands at 4 k-points): 16 s on 4 vCPUs (AMD EPYC).", "Our DFT code, r²SCAN DFPT Γ-point phonons, permittivity and Born charges with their ground state (18 atoms, 72 k-points, further k-points of its own for the field's response): 36 s on 16 vCPUs (AMD EPYC).", "pydefect, finite-size charge corrections, 113 runs: 2 to 3 s each on 4 vCPUs, summing to 5.2 min.", "Its runs, timed or not, include those on the perfect crystal, and any on an element, but not those behind its hull of competing phases."]}}